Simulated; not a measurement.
{"formula": "RbSr2PuO5", "space_group": "Immm", "property": "band gap", "method": {"name": "HSE06, without phonons or spin–orbit coupling", "program": "dft", "known_error": "We have no test on such magnets, and in our tests on four magnetic dioxides of actinides HSE06 missed the measured gap by 0.3 eV on average."}, "notes": ["Whether the gap is direct is judged in the zone of the magnetic cell, which is twice as large as the crystal's primitive cell and folds its bands.", "Spin–orbit coupling, which is left out, splits a partly filled f shell, and may change this gap markedly.", "The remaining notes are on the crystal's structure and ground state.", "A partly filled 5f shell has several states in r²SCAN, and a calculation can end in one that is up to 0.1 eV per atom above the lowest, with another gap and another ranking of the magnetic orders.", "r²SCAN puts the filled 5f levels of plutonium too high and the empty ones too low, so the real gap may be much wider than r²SCAN's, as it was by 1.5 to 2 eV in our tests of three dioxides.", "r²SCAN can choose the wrong magnetic order, or give one to a crystal that really has none."], "caution": "The crystal's structure or ground state is in some doubt; see the notes after the results.", "structure": {"cell": {"a": 4.321, "b": 6.339, "c": 11.705}, "sites": [["Rb", "2a", 0, 0, 0], ["Sr", "4j", 0.5, 0, 0.2775], ["Pu", "2c", 0.5, 0.5, 0], ["O", "2d", 0.5, 0, 0.5], ["O", "8l", 0, 0.2203, 0.3635]], "relaxed_in": "r²SCAN", "starting_structure": "a calculated one from the Alexandria database"}, "values": {"band_gap_eV": 2.86, "gap_type": "indirect", "least_direct_gap_eV": 2.95, "band_gap_with_spin_orbit_eV": null}, "ground_state": {"method": "r²SCAN", "program": "dft", "energy_above_hull_meV_per_atom": 17, "band_gap_eV": 1.09, "band_gap_with_spin_orbit_eV": 1.08, "magnetic_order": "antiferromagnetic", "kind_of_order_is_decided_in_this_method": false}, "notes_on_the_results": {"notes": ["HSE06 with spin–orbit coupling isn't set up here for magnets. The change that the coupling makes in r²SCAN would leave a gap of 2.85 eV, but what it does to this partly filled shell there needn't hold in HSE06.", "The remaining notes are on the crystal's structure and ground state.", "The ground state's moments on plutonium are the spins alone, without the orbital moments that spin–orbit coupling brings. The real moments on plutonium, and their order, may be quite different, or they may vanish.", "The magnetic order is undecided, since the lowest states are too close to rank with confidence.", "In its magnetic order, a distortion strains the crystal by up to 0.6% and shifts atoms by up to 0.05 Å, which is averaged out in the structure that is given.", "A run with spin–orbit coupling can settle in several states, so it was started both afresh and from the saved density of a run without the coupling. The start from the density gives the values with the coupling, since it ended 84 meV per Pu atom below the fresh start, which had a gap of 0.84 eV. These starts can't rule out a still lower state. Each run that read the density was on the DFT code, and its time includes a repeat of the run that saved it."]}, "run_times": {"this_property": ["HSE06 single point with band energies, 2 runs (18 atoms, 25 k-points, bands at 6 k-points, spin-polarised): 4.1 to 7.6 min each on 16 vCPUs.", "PBEsol+U single point, 2 runs (18 atoms, 15 k-points, spin-polarised): 11 to 15 s each on 4 vCPUs (Intel Xeon).", "PBEsol+U search for the lowest filling of the orbitals (18 atoms, 15 k-points, spin-polarised, light settings): 56 s on 4 vCPUs (Intel Xeon).", "Together these used 3.2 vCPU-hours."]}}